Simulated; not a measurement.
{"formula": "ZrMo2", "space_group": "Fd-3m", "property": "surface energy and work function", "of": {"face": "(1 1 0)", "termination": "half a plane of Mo, with ZrMo at 1.34 Å beneath it as cut"}, "method": {"name": "r²SCAN on a slab", "program": "dft", "known_error": "In our r²SCAN tests, work functions were 0.2 eV too low on average and up to 0.7 (37 faces of 16 crystals), and five elements' mean surface energies within 21% of measurement; compounds' are untested."}, "notes": ["The surface stress is rough: in our test on one face of a metal, it went from 0.8 to 1.9 N/m with the mesh and the thickness.", "The cut leaves half of one plane on each side, and a face that ends in a whole plane can have very different values.", "The cut breaks 34.3 Zr–Mo (3.15 Å), 14.7 Mo–Mo (2.69 Å) and 4.9 Zr–Zr (3.29 Å) bonds per nm², for the two new faces together.", "The slab is bare and stoichiometric. A learned potential (PET-OMat) chose its cut and starting positions, from which r²SCAN relaxed it. A reconstruction may have been missed, and no other thickness was tried."], "caution": "The crystal's structure or ground state is in some doubt; see the notes after the results.", "structure": {"origin_choice": 2, "cell": {"a": 7.597}, "sites": [["Zr", "8a", 0.125, 0.125, 0.125], ["Mo", "16d", 0.5, 0.5, 0.5]], "relaxed_in": "r²SCAN", "starting_structure": "a measured one from the Crystallography Open Database", "slab": {"atoms": 60, "thickness_A": 13.4, "surface_cell": {"a": 7.6, "b": 10.74, "gamma": 90.0}}}, "values": {"surface_energy_J_per_m2": 2.78, "work_function_eV": 3.96, "tensile_surface_stress_averaged_over_directions_N_per_m": 2.4, "outer_atoms_move_out_from_slab_middle_A": {"Mo": -0.29}}, "ground_state": {"method": "r²SCAN", "program": "dft", "energy_above_hull_meV_per_atom": 0, "magnetic_order": "none"}, "notes_on_the_results": {"notes": ["Another cut of this face gives 2.8 J/m², as the mean of its two sides.", "The remaining notes are on the crystal's structure and ground state.", "Learned potentials relaxed some other structures of this formula and put them higher, and DFT didn't calculate them, so one may still be lower."]}, "run_times": {"this_property": ["The learned potential PET-OMat, first guess at the structure, which DFT may not use (6 atoms): 7 s on 4 vCPUs (Intel Xeon).", "The learned potential PET-OMat, screening and relaxations of candidate slabs, 4 runs (at most 112 atoms): from 32 s (1 face) to 2.3 min (7 faces) on 16 vCPUs (AMD EPYC), summing to 4.0 min.", "r²SCAN relaxation in a fixed cell, 2 runs (cell with vacuum, 5 steps): 76 s (24 atoms, 49 k-points) and 8.7 min (30 atoms, 35 k-points) on 4 vCPUs.", "r²SCAN relaxation in a fixed cell, 4 runs (cell with vacuum): from 74 s (48 atoms, 28 k-points, 6 steps) to 2.8 min (60 atoms, 20 k-points, 5 steps) on 16 vCPUs, summing to 7.2 min.", "r²SCAN single point, 8 runs: from 46 s (6 atoms, 1,815 k-points) to 4.8 min (12 atoms, 1,188 k-points) on 4 vCPUs, summing to 18 min.", "r²SCAN single point, 4 runs: from 62 s (12 atoms, 1,200 k-points) to 6.2 min (60 atoms, 48 k-points, cell with vacuum) on 16 vCPUs (Intel Xeon), summing to 11 min.", "Together these used 7.7 vCPU-hours.", "These runs were for 6 cuts of its faces together."]}}